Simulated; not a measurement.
{"formula": "In3SiF7", "space_group": "Cm", "property": "electric field gradients and quadrupole couplings", "method": {"name": "r²SCAN+rVV10", "program": "dft", "known_error": "In our tests on 74 crystals, 83 quadrupole couplings of various elements lay typically 10% from the measured ones, and within 25% four times in five, though small ones can be far off."}, "notes": ["The gradients are for atoms at rest. Vzz is the tensor's principal value of largest size. A coupling is the size of eQVzz/h, for the isotope's tabulated quadrupole moment Q (Stone, IAEA, INDC(NDS)-0833, 2021). A site's number counts its element's sites in the structure's order.", "Spin–orbit coupling is left out, which can move the gradients at and beside In. In our tests it moved some heavy elements' by next to nothing, and Bi's in Bi₂Se₃ by over half.", "The remaining notes are on the crystal's structure and ground state.", "The gap of a halide in r²SCAN+rVV10 is typically 25 to 35% too narrow, by our tests."], "caution": "Some of these results are doubtful; see the notes after them.", "structure": {"cell": {"a": 7.763, "b": 7.684, "c": 6.874, "beta": 116.73}, "sites": [["In", "2a", 0, 0, 0], ["In", "4b", 0.0281, 0.2422, 0.5516], ["Si", "2a", 0.5291, 0, 0.1073], ["F", "2a", 0.0543, 0, 0.3566], ["F", "2a", 0.3946, 0, 0.2496], ["F", "2a", 0.6687, 0, 0.9796], ["F", "4b", 0.1719, 0.3427, 0.2835], ["F", "4b", 0.3864, 0.1563, 0.9444]], "relaxed_in": "r²SCAN+rVV10", "starting_structure": "a calculated one from the Alexandria database"}, "values": {"sites": {"In1": {"Vzz_1e21_V_per_m2": -12.1, "asymmetry": 0.14, "Vzz_axis": "along c (towards a neighbouring F)", "isotope": "115In", "quadrupole_coupling_size_MHz": 227, "highest_NQR_line_MHz": 37.7}, "In2": {"Vzz_1e21_V_per_m2": -7.76, "asymmetry": 0.41, "Vzz_axis": "at 13° to its shortest bond (to F)", "isotope": "115In", "quadrupole_coupling_size_MHz": 145, "highest_NQR_line_MHz": 23.8}, "Si": {"Vzz_1e21_V_per_m2": -0.16, "asymmetry": 0.98}, "F1": {"Vzz_1e21_V_per_m2": -5.62, "asymmetry": 0.65}, "F2": {"Vzz_1e21_V_per_m2": 10.2, "asymmetry": 0.01}, "F3": {"Vzz_1e21_V_per_m2": 12.7, "asymmetry": 0.06}, "F4": {"Vzz_1e21_V_per_m2": 11.4, "asymmetry": 0.12}, "F5": {"Vzz_1e21_V_per_m2": 11.6, "asymmetry": 0.14}}}, "ground_state": {"method": "r²SCAN+rVV10", "program": "dft", "energy_above_hull_meV_per_atom": 32, "magnetic_order": "none"}, "notes_on_the_results": {"notes": ["By Löwdin's projections, In1's p orbital along the axis of Vzz holds 0.35 electrons, and the two across it 0.20 each on average; In2's p orbital along the axis of Vzz holds 0.28 electrons, and the two across it 0.22 each on average. These counts move charge from anions to cations, so they compare only between sites with like neighbours, and to about 0.03 electron. In our tests an imbalance of under 0.2 electron followed the gradient poorly.", "Where the asymmetry is near 1, Vzz's sign and axis say little."]}, "run_times": {"this_property": ["r²SCAN+rVV10 single point with electric field gradients (11 atoms, 210 k-points): 10 s on 16 vCPUs (AMD EPYC).", "r²SCAN+rVV10 single point (11 atoms, 210 k-points): 13 s on 16 vCPUs (AMD EPYC).", "Together these used 6.1 vCPU-minutes."]}}